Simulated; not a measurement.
{"formula": "Ba2SrS3", "space_group": "P-3m1", "property": "band gap", "method": {"name": "HSE06, without phonons or spin–orbit coupling, but for the values that name the coupling", "program": "dft", "known_error": "In our tests on 150 semiconductors to which it gave 1 to 4 eV, HSE06 missed the measured gap by 0.3 eV on average, and was up to about 1 eV too narrow in ionic ones."}, "values": {"band_gap_eV": 3.15, "gap_type": "indirect", "valence_top_at": "Γ", "conduction_bottom_at": "M", "least_direct_gap_eV": 3.4, "least_direct_gap_at": "M", "band_gap_with_spin_orbit_eV": 3.12}, "structure": {"cell": {"a": 4.427, "c": 10.878}, "sites": [["Ba", "2d", "1/3", "2/3", 0.3271], ["Sr", "1a", 0, 0, 0], ["S", "1b", 0, 0, 0.5], ["S", "2d", "1/3", "2/3", 0.8457]], "relaxed_in": "r²SCAN+rVV10", "starting_structure": "a calculated one from the Open Quantum Materials Database"}, "ground_state": {"method": "r²SCAN+rVV10", "program": "dft", "energy_above_hull_meV_per_atom": 12, "band_gap_eV": 2.54, "magnetic_order": "none"}, "notes_on_the_results": {"notes": ["The gap with spin–orbit coupling is HSE06's, less the 0.03 eV that the coupling takes from the gap in r²SCAN on this structure."]}, "run_times": {"this_property": ["HSE06 single point with band energies (6 atoms, 75 k-points, bands at 3 k-points): 13 s on 16 vCPUs (AMD EPYC).", "r²SCAN single point, 2 runs (6 atoms): 6 s (75 k-points) and 10 s (243 k-points) on 4 vCPUs (AMD EPYC).", "r²SCAN single point with band energies, 2 runs (6 atoms, 75 k-points): 6 s (bands at 11 k-points) and 12 s (bands at 58 k-points) on 4 vCPUs (AMD EPYC).", "r²SCAN+SOC single point with band energies (6 atoms, 75 k-points, with a search for the band edges over many further k-points): 6 s on 16 vCPUs (AMD EPYC).", "Together these used 7.3 vCPU-minutes.", "Of these, the runs added for a study of the band edges with spin–orbit coupling (methods run: r²SCAN, r²SCAN+SOC) used 3.9 vCPU-minutes.", "A calculation may also rest on runs that weren't added for it."]}}